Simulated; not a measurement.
{"formula": "CePt3B", "space_group": "P4mm", "property": "electric field gradients and quadrupole couplings", "method": {"name": "r²SCAN", "program": "dft", "known_error": "These runs use the DFT code's usual PAW data, as the ground state did."}, "notes": ["The gradients are for atoms at rest. Vzz is the tensor's principal value of largest size. A coupling is the size of eQVzz/h, for the isotope's tabulated quadrupole moment Q (Stone, IAEA, INDC(NDS)-0833, 2021). A site's number counts its element's sites in the structure's order.", "Spin–orbit coupling is left out, which can move the gradients at and beside Ce and Pt. In our tests it moved some heavy elements' by next to nothing, and Bi's in Bi₂Se₃ by over half.", "The gradients are those of the magnetic state, whose order, uneven filling of the orbitals or slight distortion can give a site a gradient or an asymmetry that the structure's symmetry forbids. Where it makes a site's atoms differ, the largest is given. An NQR line leaves out the hyperfine field of that order, which would split it.", "The remaining notes are on the crystal's structure and ground state.", "r²SCAN leaves the 4f electron of trivalent Ce at the Fermi level, which can make an insulator a metal. A partly filled 4f shell has several states in r²SCAN, and a calculation can end in one that is up to 0.1 eV per atom above the lowest.", "r²SCAN can give a metal moments that are too large, or that the real one lacks, and can choose the wrong order."], "caution": "Some of these results are doubtful; see the notes after them.", "values": {"sites": {"Ce": {"Vzz_1e21_V_per_m2": null}, "Pt1": {"Vzz_1e21_V_per_m2": -39.1, "asymmetry": 0.0, "Vzz_axis": "along c (towards a neighbouring B)"}, "Pt2": {"Vzz_1e21_V_per_m2": 21.1, "asymmetry": 0.51, "Vzz_axis": "along c"}, "B": {"Vzz_1e21_V_per_m2": -0.59, "asymmetry": 0.0, "isotope": "11B", "quadrupole_coupling_size_MHz": 0.578, "highest_NQR_line_MHz": 0.289}}}, "structure": {"cell": {"a": 3.999, "c": 5.135}, "sites": [["Ce", "1a", 0, 0, 0], ["Pt", "1b", 0.5, 0.5, 0.1224], ["Pt", "2c", 0.5, 0, 0.5215], ["B", "1b", 0.5, 0.5, 0.7109]], "relaxed_in": "r²SCAN", "starting_structure": "a calculated one from the Materials Project"}, "ground_state": {"method": "r²SCAN", "program": "dft", "energy_above_hull_meV_per_atom": 0, "magnetic_order": "ferromagnetic", "kind_of_order_is_decided_in_this_method": false}, "notes_on_the_results": {"notes": ["In 10²¹ V/m², Vzz comes out as −1.23 (asymmetry 0.00) at Ce. That isn't given as a value, since the f shell may be partly filled, and this calculation can't be relied on for which of its orbitals are filled.", "By Löwdin's projections in the DFT code, Pt1's d orbitals hold 8.90 electrons, and dxy + dx²−y² − (dxz + dyz)/2 − dz² is +0.13, with z along the axis of Vzz; Pt2's d orbitals hold 8.90 electrons, and dxy + dx²−y² − (dxz + dyz)/2 − dz² is −0.11, with z along the axis of Vzz. These counts move charge from anions to cations, so they compare only between sites with like neighbours, and to about 0.03 electron. A positive imbalance makes Vzz more positive, but uneven p orbitals, which aren't counted, often outweigh it.", "The gradient at Pt1 and Pt2 is what is left of large parts that cancel.", "At B, a coarser mesh of k-points may change the gradient by up to a quarter, or by 0.04 × 10²¹ V/m² where it is small.", "We haven't compared a gradient at Pt1 and Pt2 with measurement, so the known error doesn't cover it.", "The remaining notes are on the crystal's structure and ground state.", "The magnetic order is undecided, since the lowest states are too close to rank with confidence."]}, "run_times": {"this_property": ["r²SCAN single point with electric field gradients (5 atoms, 4,840 k-points, spin-polarised): 3.7 min on 4 vCPUs (Intel Xeon).", "r²SCAN single point with electric field gradients on a coarser k-mesh as a check (5 atoms, 2,178 k-points, spin-polarised): 79 s on 4 vCPUs (Intel Xeon).", "r²SCAN single point (5 atoms, 1,200 k-points, spin-polarised): 1.9 min on 4 vCPUs (AMD EPYC).", "Together these used 27 vCPU-minutes."]}}